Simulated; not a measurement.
{"step": "CHCCCHCO* → CHCCCHC* + O*", "face": "Ir(100)", "about": "Part of a network of reactions for the thermal atomic layer deposition of Ir on itself. The slab was cut from the crystal at rev-vdW-DF2's lattice (a = 3.859 Å), and is 7.7 Å thick, with its lowest 60% of atoms held. In rev-vdW-DF2 its surface energy is 22% above that of the lowest face that was tried, (111). In rev-vdW-DF2's tests of this slab with Cl, CO and an adatom, a finer k-mesh than the energies' moved an energy of adsorption by up to 0.009 eV (0.5%), a wider cell (where the site was the same) by 0.02 eV (0.9%), and more held layers by 0.06 eV (3.3%), where the percentages are of those energies' mean size. This face is as it was cut. A real clean Ir(100) takes on a denser, nearly hexagonal top layer, which many adsorbates undo, and which wasn't calculated.", "method": "Plane-wave PAW DFT in our DFT code. rev-vdW-DF2 made the structures and vibrations, from starts that learned potentials proposed, and r²SCAN+rVV10, optB88-vdW and RPBE are single points on those structures. optB88-vdW is close kin to rev-vdW-DF2, so their agreement shows little, and RPBE has no dispersion, so it binds large fragments too weakly. A star marks what is adsorbed. Each fragment is alone in its cell on a clean face, where a film that grows is crowded and rough. Energies are electronic, with no zero-point energy unless they say so. The slab is Ir80, with its lowest 48 atoms held, in a cell of 1.19 nm² by 25 Å, with a dipole correction. Its k-mesh is 2×2 shifted for structures and 3×3 shifted for energies, which are extrapolated from a Gaussian smearing of 0.2 eV. Each energy had a search for lower electronic states. rev-vdW-DF2's also tested for a magnet, and the other methods have spin only where it found one. Wavenumbers are with the slab held still, so by the reduced mass the stretch of a bond to one of its atoms is too low, by up to about half where that atom is much the lighter. Reactants and products are each at their lowest found, and apart, from runs that aren't among those timed here. Atoms count as bonded within 1.22 times the sum of their covalent radii plus 0.1 Å, and hollows of different stacking aren't told apart.", "search": "The learned potential PET-MAD began 18 scans and 40 guesses with the bonds half made, and refined the lowest, which it also tried at 24 other places. Another learned potential climbed from 32 copies of the lowest tops. DFT tried 3 of the lowest paths, and a lower one may exist. Moves between sites and conformers are taken to be faster than the step. One calculator jumped between all these structures, which is the likely cause of any warning on its trajectory's energy.", "known_errors": ["Against 15 barriers of small molecules on Ru, Rh, Ir and NiAl, derived from measurements (three are those of functionals that match molecular beams, one of them RPBE), the mean absolute error was 0.41 eV (46% of the mean size) in rev-vdW-DF2, 0.50 (55%) in r²SCAN+rVV10, 0.35 (39%) in optB88-vdW and 0.16 (18%) in RPBE. On average rev-vdW-DF2 put the 7 from the gas 0.56 eV (77%) too low, the 5 splittings on the surface 0.29 eV (31%) too low and the 3 recombinations 0.28 eV (22%) too high. In rev-vdW-DF2, 29 differences between them of over 0.2 eV (0.87 on average) were 58% off, and 86% had the right sign. So rev-vdW-DF2 missed our pass mark (0.2 eV and 25%, with differences under 50% off and 85% right in sign). RPBE met it. Trends between faces are barely tested. No measured case had a halogen, a precursor or a large ligand, or was on Mo or a silicide.", "A random 162 steps were searched again on PET-MAD alone, about three times as hard and from another seed. In rev-vdW-DF2 its top was over 0.1 eV lower (about 14% of a typical barrier) in 24, and that much higher in 11. Only 10 of the lower ones were converged saddles that lead to the products, and those were at most 0.5 eV lower.", "As a test of the program alone, VASP made r²SCAN+rVV10 single points on the same structures for 1099 steps of smaller fragments without spin. Its barriers differed from our DFT code's by a mean 0.004 eV (0.6% of their mean size), and by at most 0.03."], "outcome": "The top is a saddle that was converged on DFT's forces, with a negative curvature along its mode. DFT relaxations from its two sides gave the structures before and after it. Those could stop at 0.05 eV/Å, so either may be a shelf and no true minimum.", "top_above_the_reactants_eV": {"rev-vdW-DF2": 0.95, "r²SCAN+rVV10": 0.95, "optB88-vdW": 0.99, "RPBE": 1.21, "range": "0.26 eV, 25% of their mean size (0.04 eV without RPBE)"}, "reaction_energy_eV": {"rev-vdW-DF2": 0.31, "r²SCAN+rVV10": 0.19, "optB88-vdW": 0.34, "RPBE": 0.52, "range": "0.33 eV, 97% of their mean size (0.15 eV without RPBE)", "signs": "agree"}, "rates": {"about": "By transition-state theory, at kT/h over the highest in free energy of the top and the two sides, with no tunnelling, diffusion or count of equivalent paths. Where two fragments meet, a constant is per site, and is to be multiplied by both coverages. The adsorbate's atoms vibrate harmonically on a rigid slab, with imaginary modes and those under 50 cm⁻¹ raised to that, which understates the entropy of what is loosely bound.", "°C": [200, 300, 400], "forward": {"rev-vdW-DF2_zero_point_change_to_the_top_eV": -0.06, "rev-vdW-DF2_prefactor_over_the_top_at_300_°C_per_s": "1.0e+12", "log10_rate_constant_per_s": {"rev-vdW-DF2": [2.4, 4.1, 5.3], "r²SCAN+rVV10": [2.4, 4.1, 5.3], "optB88-vdW": [2.0, 3.8, 5.0], "RPBE": [-0.3, 1.9, 3.4], "range": [2.7, 2.2, 1.9], "range_without_RPBE": [0.4, 0.3, 0.3]}}, "backward": {"rev-vdW-DF2_zero_point_change_to_the_top_eV": -0.03, "rev-vdW-DF2_prefactor_over_the_top_at_300_°C_per_s": "4.4e+12", "log10_rate_constant_per_s": {"rev-vdW-DF2": [6.1, 7.3, 8.1], "r²SCAN+rVV10": [4.9, 6.2, 7.2], "optB88-vdW": [6.0, 7.2, 8.0], "RPBE": [5.6, 6.9, 7.7], "range": [1.2, 1.1, 0.9], "range_without_RPBE": [1.2, 1.1, 0.9]}}}, "in_rev-vdW-DF2": {"apart": {"CHCCCHCO*": "C to 2 Ir (×3); C to 1 Ir (×2)", "CHCCCHC*": "C to 2 Ir (×4); C to 1 Ir", "O*": "O to 2 Ir"}, "along_the_path": {"before": {"eV_against_the_top_on_the_structures_mesh": -0.97, "parting_C7–O8_Å": 1.22, "bonded": "C to 2 Ir (×3); C to 1 Ir (×2)"}, "top": {"eV_against_the_top_on_the_structures_mesh": 0.0, "parting_C7–O8_Å": 2.02, "bonded": "C to 2 Ir (×4); C to 1 Ir; O to 2 Ir"}, "after": {"eV_against_the_top_on_the_structures_mesh": -0.61, "parting_C7–O8_Å": 3.2, "bonded": "C to 2 Ir (×4); C to 1 Ir; O to 2 Ir"}}, "at_the_top": {"bonds_to_the_slab_Å": {"C1–Ir(s)": [2.12, 2.12], "C3–Ir(s)": [2.16, 2.17], "C4–Ir(s)": [2.11, 2.16], "C5–Ir(s)": [2.3], "C7–Ir(s)": [1.93, 2.02], "O8–Ir(s)": [2.01, 2.04]}, "own_bonds_Å": {"C1–H2": 1.1, "C1–C3": 1.42, "C3–C4": 1.36, "C4–C5": 1.47, "C5–H6": 1.09, "C5–C7": 1.43}, "bader_charge_e": -1.23, "bader_charges_e": {"C1": -0.16, "H2": 0.1, "C3": -0.24, "C4": -0.17, "C5": 0.0, "H6": 0.11, "C7": -0.16, "O8": -0.71}, "work_function_eV": {"clean": 5.81, "with_it": 5.23}, "d_band_centre_of_the_bonded_atoms_when_clean_eV": -2.02, "largest_move_of_a_slab_atom_Å": 0.17, "wavenumbers_cm-1": "328i 245 261 303 350 363 376 398 418 448 482 511 553 566 727 734 778 1043 1074 1132 1233 1592 3019 3076", "structure_Å": "C1 0.00 0.00 1.59; H2 0.00 0.54 2.55; C3 -0.04 -1.42 1.54; C4 -0.04 -2.78 1.62; C5 -0.52 -4.11 2.05; H6 -1.16 -4.21 2.93; C7 0.13 -5.17 1.35; O8 0.01 -7.18 1.49; Ir(s) -1.35 0.53 0.05; Ir(s) 1.38 0.51 0.07; Ir(s) -1.42 -2.19 0.07; Ir(s) 1.39 -2.28 0.16; Ir(s) -1.46 -4.93 0.12; Ir(s) 1.51 -4.97 0.02; Ir(s) -1.38 -7.63 0.11; Ir(s) 1.43 -7.64 0.09"}}, "run_times": ["a search for a fragment's poses with the learned potential PET-MAD (88 atoms): 1,021 s on 16 vCPUs (Intel Xeon).", "a search for a step's saddles with the learned potential PET-MAD (88 atoms): 525 s on 16 vCPUs (AMD EPYC).", "rev-vdW-DF2 search for a saddle and its ends in our DFT code, with the learned potential PET-MAD choosing the steps (88 atoms): 3,711 s on 16 vCPUs (Intel Xeon).", "rev-vdW-DF2 relaxation of a slab in our DFT code (80 atoms): 58 s on 16 vCPUs (Intel Xeon).", "rev-vdW-DF2 single point on a slab in our DFT code, with a search for lower electronic states, 3 runs (80 to 88 atoms): 29 to 641 s each on 16 vCPUs (AMD EPYC).", "r²SCAN+rVV10 single point on a slab in our DFT code, with a search for lower electronic states, 2 runs (80 to 88 atoms): 193 to 368 s each on 16 vCPUs (AMD EPYC, Intel Xeon).", "optB88-vdW single point on a slab in our DFT code, with a search for lower electronic states, 2 runs (80 to 88 atoms): 49 to 76 s each on 16 vCPUs (AMD EPYC).", "RPBE single point on a slab in our DFT code, with a search for lower electronic states, 2 runs (80 to 88 atoms): 56 to 60 s each on 16 vCPUs (AMD EPYC).", "searches for saddles and their ends with a learned potential, and not DFT (88 atoms): 5 s on one shared H100.", "rev-vdW-DF2 force constants of an adsorbate by finite differences in our DFT code, 2 runs (88 atoms): 712 to 829 s each on 16 vCPUs (AMD EPYC, Intel Xeon)."]}